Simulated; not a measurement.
{"series": "on hydroxylated anatase TiO₂(001), with 4.7 terminal OH per nm²: Ti(C₅H₅)₂L₂ binds at O–H and loses L as HL", "what_changes": "the ligand L", "about": "These values are gathered from the members' own records, and the series may have further members that aren't given here. A pair of members is compared in the methods that have both. The methods disagree on it if two put it in opposite orders, each by more than any stated margin, and it's otherwise too close to tell if one is within that margin. Signs are counted likewise. A percentage is null where the mean size is within the margin. Agreement between methods doesn't show that they're right.", "quantities": [{"quantity": "the barrier from the lowest earlier minimum on the surface to the saddle, in eV", "methods_and_checks": ["Plane-wave PAW DFT on slabs in the DFT code, with no zero-point terms. A learned potential proposed the structures, r²SCAN+rVV10 converged them, and any other method is a single point on those. This sort of step missed our check against measurements. Against 4 measured apparent activation energies, of silanes with silica's OH and of water with Al–CH₃, with zero-point terms added, r²SCAN+rVV10 was off by 0.27 eV on average (31% of their mean size), and too low in 2. On the same structures the error was 0.26 eV (30%) in HSE06-D3(BJ), 0.28 eV (33%) in rev-vdW-DF2, 0.48 eV (56%) in RPBE. Of 5 differences over 0.3 eV between those cases, r²SCAN+rVV10 had the right sign in 3, and was off by 0.45 eV (55%) on average. One reference was measured in supercritical CO₂, and one is our slope through two measured rates. No barrier of a metal precursor, or on a nitride, was checked. As a rough test of energies, one molecule's ligand exchanges in r²SCAN+rVV10 released this share of a whole cycle's measured heat, which includes the film's condensation: 72% for Al₂O₃. RPBE has no dispersion term, so can put a state that dispersion binds, as it does a large adsorbed molecule, far too high. The methods' agreement is therefore also counted without it."], "members": [{"member": "Cl", "note": "Its own record lists a doubt. ", "HSE06-D3(BJ)": 1.26, "RPBE": 1.43, "ωB97M-V": 1.21}, {"member": "Me", "r²SCAN+rVV10": 0.24, "HSE06-D3(BJ)": 0.41, "rev-vdW-DF2": 0.17, "RPBE": 0.42, "ωB97M-V": 0.51}]}, {"quantity": "the largest rise on the whole way from the reactants to the products, any desorption included, in eV", "methods_and_checks": ["Plane-wave PAW DFT on slabs in the DFT code, with no zero-point terms. A learned potential proposed the structures, r²SCAN+rVV10 converged them, and any other method is a single point on those. This sort of step missed our check against measurements. Against 4 measured apparent activation energies, of silanes with silica's OH and of water with Al–CH₃, with zero-point terms added, r²SCAN+rVV10 was off by 0.27 eV on average (31% of their mean size), and too low in 2. On the same structures the error was 0.26 eV (30%) in HSE06-D3(BJ), 0.28 eV (33%) in rev-vdW-DF2, 0.48 eV (56%) in RPBE. Of 5 differences over 0.3 eV between those cases, r²SCAN+rVV10 had the right sign in 3, and was off by 0.45 eV (55%) on average. One reference was measured in supercritical CO₂, and one is our slope through two measured rates. No barrier of a metal precursor, or on a nitride, was checked. As a rough test of energies, one molecule's ligand exchanges in r²SCAN+rVV10 released this share of a whole cycle's measured heat, which includes the film's condensation: 72% for Al₂O₃. RPBE has no dispersion term, so can put a state that dispersion binds, as it does a large adsorbed molecule, far too high. The methods' agreement is therefore also counted without it."], "members": [{"member": "Cl", "note": "Its own record lists a doubt. ", "HSE06-D3(BJ)": 1.26, "RPBE": 1.43, "ωB97M-V": 1.21}, {"member": "Me", "r²SCAN+rVV10": 0.24, "HSE06-D3(BJ)": 0.41, "rev-vdW-DF2": 0.18, "RPBE": 0.64, "ωB97M-V": 0.51}]}, {"quantity": "the saddle's energy from the gas, in eV", "methods_and_checks": ["Plane-wave PAW DFT on slabs in the DFT code, with no zero-point terms. A learned potential proposed the structures, r²SCAN+rVV10 converged them, and any other method is a single point on those. This sort of step missed our check against measurements. Against 4 measured apparent activation energies, of silanes with silica's OH and of water with Al–CH₃, with zero-point terms added, r²SCAN+rVV10 was off by 0.27 eV on average (31% of their mean size), and too low in 2. On the same structures the error was 0.26 eV (30%) in HSE06-D3(BJ), 0.28 eV (33%) in rev-vdW-DF2, 0.48 eV (56%) in RPBE. Of 5 differences over 0.3 eV between those cases, r²SCAN+rVV10 had the right sign in 3, and was off by 0.45 eV (55%) on average. One reference was measured in supercritical CO₂, and one is our slope through two measured rates. No barrier of a metal precursor, or on a nitride, was checked. As a rough test of energies, one molecule's ligand exchanges in r²SCAN+rVV10 released this share of a whole cycle's measured heat, which includes the film's condensation: 72% for Al₂O₃. RPBE has no dispersion term, so can put a state that dispersion binds, as it does a large adsorbed molecule, far too high. The methods' agreement is therefore also counted without it."], "members": [{"member": "Cl", "note": "Its own record lists a doubt. ", "HSE06-D3(BJ)": 0.15, "rev-vdW-DF2": 0.31, "RPBE": 1.37, "ωB97M-V": 0.23}, {"member": "Me", "r²SCAN+rVV10": -0.53, "HSE06-D3(BJ)": -0.53, "rev-vdW-DF2": -0.47, "RPBE": 0.64, "ωB97M-V": -0.29}]}, {"quantity": "the adsorption energy, in eV", "methods_and_checks": ["Plane-wave PAW DFT on slabs in the DFT code, with no zero-point terms. A learned potential proposed the structures, r²SCAN+rVV10 converged them, and any other method is a single point on those. This sort of step missed our check against measurements. Against 4 measured apparent activation energies, of silanes with silica's OH and of water with Al–CH₃, with zero-point terms added, r²SCAN+rVV10 was off by 0.27 eV on average (31% of their mean size), and too low in 2. On the same structures the error was 0.26 eV (30%) in HSE06-D3(BJ), 0.28 eV (33%) in rev-vdW-DF2, 0.48 eV (56%) in RPBE. Of 5 differences over 0.3 eV between those cases, r²SCAN+rVV10 had the right sign in 3, and was off by 0.45 eV (55%) on average. One reference was measured in supercritical CO₂, and one is our slope through two measured rates. No barrier of a metal precursor, or on a nitride, was checked. As a rough test of energies, one molecule's ligand exchanges in r²SCAN+rVV10 released this share of a whole cycle's measured heat, which includes the film's condensation: 72% for Al₂O₃. RPBE has no dispersion term, so can put a state that dispersion binds, as it does a large adsorbed molecule, far too high. The methods' agreement is therefore also counted without it."], "members": [{"member": "Cl", "note": "Its own record lists a doubt.", "r²SCAN+rVV10": -0.93, "HSE06-D3(BJ)": -1.11, "rev-vdW-DF2": -0.82, "RPBE": -0.06, "ωB97M-V": -0.98}, {"member": "Me", "r²SCAN+rVV10": -0.77, "HSE06-D3(BJ)": -0.94, "rev-vdW-DF2": -0.63, "RPBE": 0.22, "ωB97M-V": -0.8}], "agreement": {"margin": 0.03, "all methods but RPBE": {"on_each_member's_sign": {"agree": 2, "disagree": 0}, "on_each_pair's_order": {"agree": 1, "disagree": 0}}, "all methods": {"on_each_member's_sign": {"agree": 1, "disagree": 1}, "on_each_pair's_order": {"agree": 1, "disagree": 0}}, "HSE06-D3(BJ) against r²SCAN+rVV10": {"on_each_member's_sign": {"agree": 2, "disagree": 0}, "on_each_pair's_order": {"agree": 1, "disagree": 0}, "mean_difference": -0.175, "mean_absolute_difference_as_percent_of_the_mean_size": 20.6, "mean_absolute_difference_in_changes_between_members_as_percent_of_their_mean_size": 6.3}, "rev-vdW-DF2 against r²SCAN+rVV10": {"on_each_member's_sign": {"agree": 2, "disagree": 0}, "on_each_pair's_order": {"agree": 1, "disagree": 0}, "mean_difference": 0.125, "mean_absolute_difference_as_percent_of_the_mean_size": 14.7, "mean_absolute_difference_in_changes_between_members_as_percent_of_their_mean_size": 18.7}, "ωB97M-V against r²SCAN+rVV10": {"on_each_member's_sign": {"agree": 2, "disagree": 0}, "on_each_pair's_order": {"agree": 1, "disagree": 0}, "mean_difference": -0.04, "mean_absolute_difference_as_percent_of_the_mean_size": 4.7, "mean_absolute_difference_in_changes_between_members_as_percent_of_their_mean_size": 12.5}, "RPBE against r²SCAN+rVV10": {"on_each_member's_sign": {"agree": 1, "disagree": 1}, "on_each_pair's_order": {"agree": 1, "disagree": 0}, "mean_difference": 0.93, "mean_absolute_difference_as_percent_of_the_mean_size": 109.4, "mean_absolute_difference_in_changes_between_members_as_percent_of_their_mean_size": 75.0}}}, {"quantity": "the reaction energy, in eV", "methods_and_checks": ["Plane-wave PAW DFT on slabs in the DFT code, with no zero-point terms. A learned potential proposed the structures, r²SCAN+rVV10 converged them, and any other method is a single point on those. This sort of step missed our check against measurements. Against 4 measured apparent activation energies, of silanes with silica's OH and of water with Al–CH₃, with zero-point terms added, r²SCAN+rVV10 was off by 0.27 eV on average (31% of their mean size), and too low in 2. On the same structures the error was 0.26 eV (30%) in HSE06-D3(BJ), 0.28 eV (33%) in rev-vdW-DF2, 0.48 eV (56%) in RPBE. Of 5 differences over 0.3 eV between those cases, r²SCAN+rVV10 had the right sign in 3, and was off by 0.45 eV (55%) on average. One reference was measured in supercritical CO₂, and one is our slope through two measured rates. No barrier of a metal precursor, or on a nitride, was checked. As a rough test of energies, one molecule's ligand exchanges in r²SCAN+rVV10 released this share of a whole cycle's measured heat, which includes the film's condensation: 72% for Al₂O₃. RPBE has no dispersion term, so can put a state that dispersion binds, as it does a large adsorbed molecule, far too high. The methods' agreement is therefore also counted without it."], "members": [{"member": "Cl", "note": "Its own record lists a doubt.", "r²SCAN+rVV10": -0.36, "HSE06-D3(BJ)": -0.49, "rev-vdW-DF2": -0.25, "RPBE": 0.71, "ωB97M-V": -0.42}, {"member": "Me", "r²SCAN+rVV10": -2.39, "HSE06-D3(BJ)": -2.46, "rev-vdW-DF2": -2.24, "RPBE": -1.22, "ωB97M-V": -2.31}], "agreement": {"margin": 0.03, "all methods but RPBE": {"on_each_member's_sign": {"agree": 2, "disagree": 0}, "on_each_pair's_order": {"agree": 1, "disagree": 0}}, "all methods": {"on_each_member's_sign": {"agree": 1, "disagree": 1}, "on_each_pair's_order": {"agree": 1, "disagree": 0}}, "HSE06-D3(BJ) against r²SCAN+rVV10": {"on_each_member's_sign": {"agree": 2, "disagree": 0}, "on_each_pair's_order": {"agree": 1, "disagree": 0}, "mean_difference": -0.1, "mean_absolute_difference_as_percent_of_the_mean_size": 7.3, "mean_absolute_difference_in_changes_between_members_as_percent_of_their_mean_size": 3.0}, "rev-vdW-DF2 against r²SCAN+rVV10": {"on_each_member's_sign": {"agree": 2, "disagree": 0}, "on_each_pair's_order": {"agree": 1, "disagree": 0}, "mean_difference": 0.13, "mean_absolute_difference_as_percent_of_the_mean_size": 9.5, "mean_absolute_difference_in_changes_between_members_as_percent_of_their_mean_size": 2.0}, "ωB97M-V against r²SCAN+rVV10": {"on_each_member's_sign": {"agree": 2, "disagree": 0}, "on_each_pair's_order": {"agree": 1, "disagree": 0}, "mean_difference": 0.01, "mean_absolute_difference_as_percent_of_the_mean_size": 5.1, "mean_absolute_difference_in_changes_between_members_as_percent_of_their_mean_size": 6.9}, "RPBE against r²SCAN+rVV10": {"on_each_member's_sign": {"agree": 1, "disagree": 1}, "on_each_pair's_order": {"agree": 1, "disagree": 0}, "mean_absolute_difference_as_percent_of_the_mean_size": 81.5, "mean_absolute_difference_in_changes_between_members_as_percent_of_their_mean_size": 4.9}}}]}